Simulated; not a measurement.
{"formula": "Ba2TbAg5S6", "space_group": "C2/m", "property": "refractive index and optical absorption", "method": {"name": "r²SCAN by independent particles, moved to HSE06's gap, without excitons, local fields, phonons or spin–orbit coupling", "program": "our DFT code", "known_error": "We have no test with 4f electrons held in the core, and in our tests on 54 other crystals with direct gaps over 1.2 eV, it missed the refractive index measured below the gap by 3% on average."}, "notes": ["The 4f electrons of Tb are held in the core, so every transition from or to them is missing, and the real crystal can absorb light below these onsets.", "The onsets share the error of HSE06's gap. In our tests on 80 compounds of Cu or Ag, HSE06 missed the measured gap by 0.35 eV on average, and was usually too narrow.", "Coordinates of k are in the reciprocal axes of the conventional cell.", "The remaining notes are on the crystal's structure and ground state.", "Tb is calculated as trivalent, with its 4f electrons held in the core, so their moment and levels are left out. Its PAW file is pslibrary's, regenerated with an added f projector that was set by agreement with VASP.", "r²SCAN puts Cu's and Ag's filled d levels too high, so such a compound's gap is typically 0.6 to 1.1 eV too narrow, and can close."], "structure": {"cell": {"a": 13.963, "b": 4.187, "c": 11.209, "beta": 95.06}, "sites": [["Ag", "2a", 0, 0, 0], ["Ag", "4i", 0.0186, 0, 0.2529], ["Ag", "4i", 0.3557, 0, 0.0415], ["Ba", "4i", 0.2534, 0, 0.704], ["Tb", "2d", 0, 0.5, 0.5], ["S", "4i", 0.1258, 0, 0.4526], ["S", "4i", 0.1584, 0, 0.1008], ["S", "4i", 0.4126, 0, 0.2666]], "relaxed_in": "r²SCAN", "starting_structure": "a guess, made by putting other elements into another crystal's structure, and relaxing or resizing it with learned potentials"}, "values": {"refractive_index_at_long_wavelengths": 2.5, "electronic_permittivity": 6.26, "refractive_index_at_589_nm": 2.69, "refractive_index_at_589_nm_by_polarisation": {"along b": 2.64, "at 29° from a": 2.7, "at 35° from c": 2.74}, "birefringence_at_long_wavelengths": 0.093, "birefringence_at_589_nm": 0.1, "abbe_number": null, "onset_of_direct_absorption_at_1_per_μm_eV": 2.47, "onset_above_band_gap_eV": 0.26, "onset_of_direct_absorption_at_10_per_μm_eV": 3.24, "direct_absorption_at_589_nm_per_μm": 0, "efficiency_of_an_ideal_solar_cell_0.5_μm_thick_by_direct_absorption_percent": 10.6}, "ground_state": {"method": "r²SCAN", "program": "our DFT code", "energy_above_hull_meV_per_atom": 0, "magnetic_order_without_4f_moments": "none"}, "notes_on_the_results": {"notes": ["Every transition is moved up by 0.57 eV, which makes the least direct gap 2.41 eV, as in HSE06. The band gap in HSE06 is 2.20 eV, and without phonons nothing is absorbed between the two.", "The transition across r²SCAN's least direct gap, at the zone-boundary point k = (1, 0, −0.5), is weak: its Kane energy 2|p|²/m is 0.61 eV, as a mean over polarisations. The first transition at that point whose mean Kane energy is 1 eV or more lies 1.16 eV higher.", "Some polarisation reaches 1 per μm at 2.42 eV, and at 2.85 eV all of them do, a spread of 0.43 eV. The first polarisation lies at 33° from a and the last at 16° from a, 50° apart.", "Up to 9 eV, the mean ε₂, smoothed by 0.1 eV, has a peak of 9.4 at 5.0 eV.", "The mean index rises by 0.1945 from 656 to 486 nm, for an Abbe number of 8.7, which doesn't count, since the crystal absorbs at or near those wavelengths.", "Sunlight (AM1.5G) offers 10.5 mA/cm² above the band gap of 2.20 eV, of which a film 500 nm thick on a mirror, with no reflection at its front, absorbs 6.1 by direct transitions. With only the radiative loss of a perfect absorber with that gap, a film's efficiency would be 10.6%."]}, "run_times": {"this_property": ["Our DFT code, HSE06 single point with band energies (14 atoms, 36 k-points, bands at 3 k-points): 2.5 min on 16 vCPUs (Intel Xeon).", "Our DFT code, r²SCAN single point with independent-particle optics (14 atoms, 60 k-points, 157 bands, k·p interpolation between the k-points): 2.6 min on 4 vCPUs (Intel Xeon).", "Our DFT code, r²SCAN single point with independent-particle optics (14 atoms, 60 k-points, 1 k-point for the optics, 39 empty bands): 52 s on 4 vCPUs (Intel Xeon).", "Together these used 53 vCPU-minutes."]}}